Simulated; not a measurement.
{"material": "amorphous Zr₀.₉Hf₀.₁O₂ on SiGe", "family": "amorphous insulators on silicon, germanium and other cubic channels", "design": {"channel": "SiGe", "host": "Zr", "guest": "Hf", "share": 0.1, "nitrogen": 0}, "what": "one periodic stack of amorphous Zr₀.₉Hf₀.₁O₂ and SiGe(001), with two interfaces", "formula": "Hf4Zr35Ge44O94Si44", "method": "A stack is periodic, with two abrupt interfaces on SiGe(001), and has no native oxide, interlayer, hydrogen or fixed charge. The insulator has just enough extra anions to take the electrons of the faces' cut bonds. The channel is an unstrained, ordered cell of eight atoms, and not a random alloy. The insulator was melted and quenched between the faces by the learned potential PET-MAD, with every mass set to 25 u, under restraints that keep the channel whole, its back bonds free of anions, the anions apart and the film unpolarised. Then r²SCAN relaxed it for up to about eight steps at one k-point, with the channel's inner planes held, and lined up the two sides by the potentials at their atoms. The insulator's edges are medians over 6 cells of the glass alone, which PET-MAD quenched and r²SCAN relaxed. They are from PBE0 with 1/ε∞ of exact exchange, in one snapshot of PET-MAD's zero-point and 300 K vibrations. The channel's edges are HSE06's at r²SCAN's lattice, with the valence edge raised as spin–orbit coupling raises r²SCAN's. The code is our DFT code, but for the channel's lattice and spin–orbit shift and the glass's ε∞, which are VASP's.", "check_against_measurements": {"summary": "This method failed its check, against internal photoemission from one group on 12 channels and photoemission from seven groups on silicon. Between channels, a change in the insulator's conduction edge over the channel's valence edge was 0.68 eV off (root mean square), where 0.5 was allowed and predicting no change gives 0.70. A change of insulator was 0.69 eV off for electrons, against 0.64, and 0.87 for holes, against 0.92. Without silica, both were about twice as far off as predicting no change. Against internal photoemission, the conduction edges of insulators other than silica lay 0.5 eV too low on silicon, on average, and 0.5 eV too high on germanium. Barriers for holes were 0.7 eV too high on average, and Al₂O₃'s and HfO₂'s on silicon 0.9 to 2.3 eV too high. Nine of the alloy channels weren't compared, SiGe among them. The channel's gap, which the barrier for electrons subtracts, is unchecked, as are the density, the permittivity and the bonds.", "properties": {}}, "caveats": ["The potential feels no long-range field, and it sets where the ions near the interface end up, and so the interface's dipole. Melting eight pairs again in r²SCAN moved their mean barriers by up to 0.7 eV, and the standard errors leave that out.", "A stack has a gap if r²SCAN gives it over 0.3 eV at its one k-point. The others are averaged in, and the mean is unsound if they are the majority.", "By our own rule, a cell is partly crystallised if its cations' strongest Bragg peak is over half a perfect crystal's. Glassy ones have 0.15 to 0.4 of it, and some lie between.", "The hybrid's gaps of these glasses can miss those of real films by about 2 eV either way. Silica's is 9.9 eV against a measured 8.9 (Afanas'ev and Stesmans, 2000)."], "this_stack": {"electron_barrier_ev": 1.837, "hole_barrier_ev": 2.856, "r2scan_gap_at_one_k_point_ev": 1.062}, "mean_of_all_stacks": {"electron_barrier_ev": 1.624, "hole_barrier_ev": 3.071, "percent_with_a_gap": 100.0}, "partly_crystallised": false, "strongest_bragg_peak_of_the_cations": 0.219, "mean_atom_of_the_channel_faces": {"bonds_to_insulator_anions": 2.125, "bonds_to_insulator_cations": 0.062, "bonds_along_the_face": 0.0, "share_with_under_four_bonds": 0.0}, "largest_force_left_ev_angstrom": 0.176, "quench_ps": 13.8, "structure_from_learned_potential": {"lattice_angstrom": [[11.106, 0.0, 0.0], [0.0, 11.106, 0.0], [0.0, 0.0, 30.201]], "sites_fractional": [["Si", 0.9812, 0.9538, 0.4667], ["Ge", 0.26, 0.2627, 0.461], ["Si", 0.0568, 0.5127, 0.4623], ["Ge", 0.2612, 0.7375, 0.449], ["Si", 0.5387, 0.0221, 0.464], ["Ge", 0.7418, 0.2346, 0.4505], ["Si", 0.4848, 0.4598, 0.4779], ["Ge", 0.7478, 0.7715, 0.4615], ["Si", 0.1315, 0.3751, 0.4105], ["Ge", 0.3834, 0.119, 0.4189], ["Si", 0.1152, 0.8668, 0.4134], ["Ge", 0.4082, 0.6101, 0.4129], ["Si", 0.6112, 0.3796, 0.4158], ["Ge", 0.8958, 0.1125, 0.4163], ["Si", 0.6239, 0.8842, 0.4114], ["Ge", 0.8845, 0.6177, 0.4232], ["Si", 0.0053, 0.2484, 0.3686], ["Ge", 0.2457, 0.0003, 0.3709], ["Si", 0.9962, 0.7421, 0.3689], ["Ge", 0.2562, 0.5065, 0.3672], ["Si", 0.4992, 0.2485, 0.3692], ["Ge", 0.7548, 0.0055, 0.3675], ["Si", 0.5071, 0.7528, 0.3669], ["Ge", 0.7476, 0.5018, 0.372], ["Si", 0.1223, 0.125, 0.3218], ["Ge", 0.3778, 0.375, 0.3218], ["Si", 0.1223, 0.625, 0.3218], ["Ge", 0.3778, 0.875, 0.3218], ["Si", 0.6223, 0.125, 0.3218], ["Ge", 0.8778, 0.375, 0.3218], ["Si", 0.6223, 0.625, 0.3218], ["Ge", 0.8778, 0.875, 0.3218], ["Si", 0.0027, 0.0, 0.2758], ["Ge", 0.2472, 0.25, 0.2758], ["Si", 0.0027, 0.5, 0.2758], ["Ge", 0.2472, 0.75, 0.2758], ["Si", 0.5027, 0.0, 0.2758], ["Ge", 0.7472, 0.25, 0.2758], ["Si", 0.5027, 0.5, 0.2758], ["Ge", 0.7472, 0.75, 0.2758], ["Si", 0.1223, 0.375, 0.2298], ["Ge", 0.3778, 0.125, 0.2298], ["Si", 0.1223, 0.875, 0.2298], ["Ge", 0.3778, 0.625, 0.2298], ["Si", 0.6223, 0.375, 0.2298], ["Ge", 0.8778, 0.125, 0.2298], ["Si", 0.6223, 0.875, 0.2298], ["Ge", 0.8778, 0.625, 0.2298], ["Si", 0.0027, 0.25, 0.1839], ["Ge", 0.2472, 0.0, 0.1839], ["Si", 0.0027, 0.75, 0.1839], ["Ge", 0.2472, 0.5, 0.1839], ["Si", 0.5027, 0.25, 0.1839], ["Ge", 0.7472, 0.0, 0.1839], ["Si", 0.5027, 0.75, 0.1839], ["Ge", 0.7472, 0.5, 0.1839], ["Si", 0.1223, 0.125, 0.1379], ["Ge", 0.3778, 0.375, 0.1379], ["Si", 0.1223, 0.625, 0.1379], ["Ge", 0.3778, 0.875, 0.1379], ["Si", 0.6223, 0.125, 0.1379], ["Ge", 0.8778, 0.375, 0.1379], ["Si", 0.6223, 0.625, 0.1379], ["Ge", 0.8778, 0.875, 0.1379], ["Si", 0.0029, 0.0051, 0.0919], ["Ge", 0.2465, 0.2502, 0.0911], ["Si", 0.0045, 0.5022, 0.0911], ["Ge", 0.2433, 0.7538, 0.091], ["Si", 0.5009, 0.0064, 0.091], ["Ge", 0.746, 0.2503, 0.0899], ["Si", 0.5038, 0.5041, 0.0924], ["Ge", 0.7514, 0.745, 0.0916], ["Si", 0.1217, 0.3767, 0.0449], ["Ge", 0.3804, 0.1352, 0.0426], ["Si", 0.1212, 0.8839, 0.0448], ["Ge", 0.3847, 0.6364, 0.0482], ["Si", 0.6259, 0.3872, 0.0452], ["Ge", 0.891, 0.138, 0.0449], ["Si", 0.6309, 0.8822, 0.05], ["Ge", 0.8897, 0.6299, 0.0434], ["Si", 0.0068, 0.2627, 0.9935], ["Ge", 0.2235, 0.0329, 0.9972], ["Si", 0.9895, 0.7778, 0.9975], ["Ge", 0.2727, 0.4908, 0.0041], ["Si", 0.4868, 0.2866, 0.0002], ["Ge", 0.7821, 0.9832, 0.0046], ["Si", 0.5053, 0.769, 0.0054], ["Ge", 0.777, 0.4877, 0.9965], ["O", 0.8715, 0.5315, 0.6475], ["O", 0.4439, 0.5799, 0.5118], ["O", 0.6779, 0.1786, 0.5722], ["O", 0.3039, 0.4591, 0.5787], ["Zr", 0.4759, 0.4856, 0.5731], ["O", 0.8131, 0.2993, 0.497], ["Zr", 0.3209, 0.7918, 0.7315], ["O", 0.9245, 0.1064, 0.5748], ["O", 0.7042, 0.0617, 0.7367], ["O", 0.5755, 0.63, 0.7766], ["Zr", 0.7202, 0.4089, 0.6609], ["O", 0.1078, 0.6785, 0.8397], ["O", 0.1862, 0.2077, 0.5079], ["O", 0.5743, 0.4062, 0.5201], ["O", 0.5888, 0.6808, 0.9759], ["O", 0.2642, 0.7913, 0.8949], ["O", 0.6766, 0.5675, 0.6946], ["O", 0.878, 0.3622, 0.9801], ["O", 0.1983, 0.0763, 0.8458], ["Zr", 0.8075, 0.1349, 0.6229], ["O", 0.3373, 0.7197, 0.7981], ["O", 0.7274, 0.0607, 0.8572], ["O", 0.1675, 0.0035, 0.5925], ["O", 0.9631, 0.1061, 0.8024], ["O", 0.7195, 0.6056, 0.855], ["Zr", 0.9572, 0.304, 0.8009], ["O", 0.4993, 0.0708, 0.8921], ["O", 0.1031, 0.1368, 0.9824], ["Zr", 0.8843, 0.9559, 0.8439], ["O", 0.21, 0.058, 0.6775], ["Zr", 0.1405, 0.8482, 0.5555], ["O", 0.3315, 0.4738, 0.7569], ["Zr", 0.3784, 0.7579, 0.6343], ["O", 0.76, 0.2392, 0.6819], ["O", 0.9821, 0.0335, 0.893], ["Zr", 0.6298, 0.6609, 0.911], ["O", 0.4308, 0.8874, 0.681], ["O", 0.8525, 0.4336, 0.835], ["O", 0.8995, 0.7869, 0.8714], ["O", 0.2533, 0.0235, 0.9381], ["O", 0.0675, 0.8999, 0.8112], ["Zr", 0.8036, 0.6964, 0.6697], ["O", 0.8631, 0.876, 0.4819], ["O", 0.4641, 0.8763, 0.5893], ["O", 0.6543, 0.014, 0.6348], ["O", 0.0594, 0.22, 0.7445], ["O", 0.044, 0.7061, 0.5312], ["Zr", 0.5896, 0.9621, 0.6988], ["O", 0.4816, 0.3198, 0.8603], ["Zr", 0.9184, 0.652, 0.5769], ["Zr", 0.478, 0.7701, 0.5329], ["Zr", 0.2218, 0.5681, 0.7996], ["O", 0.4219, 0.1438, 0.603], ["O", 0.3628, 0.3778, 0.4818], ["Zr", 0.6544, 0.1514, 0.9114], ["O", 0.3099, 0.3073, 0.6849], ["O", 0.9186, 0.0452, 0.6675], ["Zr", 0.3686, 0.4113, 0.903], ["O", 0.5473, 0.8889, 0.766], ["Zr", 0.3986, 0.9143, 0.9141], ["O", 0.2706, 0.521, 0.864], ["O", 0.7325, 0.3122, 0.8915], ["Zr", 0.3715, 0.1702, 0.8382], ["O", 0.3839, 0.3819, 0.9794], ["Zr", 0.6247, 0.2315, 0.746], ["Zr", 0.6461, 0.4288, 0.8466], ["O", 0.7065, 0.8482, 0.8295], ["O", 0.9974, 0.5398, 0.8963], ["O", 0.6163, 0.4117, 0.6073], ["Hf", 0.1989, 0.3458, 0.7337], ["O", 0.6006, 0.3897, 0.785], ["Zr", 0.5734, 0.9711, 0.8289], ["O", 0.0497, 0.9706, 0.7292], ["Zr", 0.5116, 0.5217, 0.7314], ["Zr", 0.9063, 0.3842, 0.9059], ["Zr", 0.7438, 0.3604, 0.5516], ["Zr", 0.2351, 0.8464, 0.8294], ["Zr", 0.8837, 0.0832, 0.7362], ["O", 0.27, 0.9364, 0.7667], ["O", 0.8172, 0.525, 0.5511], ["O", 0.7262, 0.0482, 0.9557], ["O", 0.0636, 0.9796, 0.5106], ["O", 0.8484, 0.3236, 0.6106], ["O", 0.1571, 0.7003, 0.7507], ["O", 0.5262, 0.5229, 0.8945], ["O", 0.5304, 0.1374, 0.8009], ["O", 0.1763, 0.6051, 0.4715], ["O", 0.8798, 0.8664, 0.9829], ["O", 0.8557, 0.9178, 0.771], ["Hf", 0.1519, 0.6423, 0.9068], ["O", 0.2772, 0.2126, 0.7813], ["O", 0.0586, 0.4571, 0.512], ["O", 0.5433, 0.815, 0.8954], ["O", 0.5097, 0.9678, 0.5137], ["O", 0.0428, 0.2958, 0.9406], ["O", 0.4971, 0.1245, 0.7062], ["O", 0.0285, 0.8212, 0.6053], ["O", 0.2217, 0.8049, 0.6711], ["O", 0.5689, 0.3651, 0.7018], ["O", 0.0957, 0.4344, 0.787], ["O", 0.0841, 0.418, 0.6905], ["Zr", 0.9044, 0.6308, 0.8436], ["O", 0.9572, 0.7809, 0.6896], ["Zr", 0.1865, 0.5597, 0.5451], ["O", 0.0688, 0.5503, 0.5965], ["Zr", 0.354, 0.1491, 0.6654], ["O", 0.8079, 0.2517, 0.7666], ["O", 0.1058, 0.2713, 0.6031], ["O", 0.3872, 0.9518, 0.8429], ["O", 0.2628, 0.7205, 0.5798], ["O", 0.6423, 0.7521, 0.5066], ["Zr", 0.5499, 0.0503, 0.579], ["Hf", 0.1143, 0.1443, 0.9043], ["Hf", 0.0928, 0.1414, 0.5592], ["O", 0.4196, 0.8607, 0.9779], ["O", 0.0683, 0.7224, 0.9577], ["O", 0.007, 0.2721, 0.8639], ["O", 0.7897, 0.7432, 0.6089], ["O", 0.2763, 0.2588, 0.8916], ["O", 0.4953, 0.6525, 0.5933], ["O", 0.7636, 0.5347, 0.94], ["Zr", 0.0193, 0.4047, 0.632], ["O", 0.4157, 0.6521, 0.6928], ["O", 0.3093, 0.8034, 0.5012], ["Zr", 0.1427, 0.0728, 0.7783], ["O", 0.8719, 0.6782, 0.7782], ["Zr", 0.0002, 0.8002, 0.754], ["O", 0.5515, 0.2424, 0.9562], ["Zr", 0.6909, 0.7644, 0.7724], ["Zr", 0.0814, 0.9343, 0.6586], ["O", 0.247, 0.5309, 0.9472], ["O", 0.6995, 0.8124, 0.7055], ["O", 0.6357, 0.1274, 0.4743]]}, "structure_after_r2scan": {"lattice_angstrom": [[11.106, 0.0, 0.0], [0.0, 11.106, 0.0], [0.0, 0.0, 30.201]], "sites_fractional": [["Si", 0.9818, 0.9636, 0.4626], ["Ge", 0.2525, 0.2688, 0.4627], ["Si", 0.0407, 0.5202, 0.4599], ["Ge", 0.2595, 0.7233, 0.4505], ["Si", 0.5391, 0.0142, 0.464], ["Ge", 0.7438, 0.2266, 0.4499], ["Si", 0.4876, 0.4501, 0.4707], ["Ge", 0.7577, 0.7723, 0.4571], ["Si", 0.1249, 0.3757, 0.412], ["Ge", 0.3803, 0.1207, 0.4223], ["Si", 0.1232, 0.8656, 0.4156], ["Ge", 0.4, 0.5997, 0.4111], ["Si", 0.6178, 0.3708, 0.4143], ["Ge", 0.8961, 0.1139, 0.4134], ["Si", 0.6172, 0.8752, 0.4115], ["Ge", 0.8843, 0.623, 0.4182], ["Si", 0.0044, 0.25, 0.3672], ["Ge", 0.2478, 0.0009, 0.3713], ["Si", 0.0014, 0.7478, 0.3679], ["Ge", 0.249, 0.5004, 0.366], ["Si", 0.4971, 0.2453, 0.3693], ["Ge", 0.7505, 0.0003, 0.3676], ["Si", 0.4997, 0.7465, 0.3666], ["Ge", 0.7468, 0.5009, 0.3703], ["Si", 0.1223, 0.125, 0.3218], ["Ge", 0.3778, 0.375, 0.3218], ["Si", 0.1223, 0.625, 0.3218], ["Ge", 0.3778, 0.875, 0.3218], ["Si", 0.6223, 0.125, 0.3218], ["Ge", 0.8778, 0.375, 0.3218], ["Si", 0.6223, 0.625, 0.3218], ["Ge", 0.8778, 0.875, 0.3218], ["Si", 0.0027, 0.0, 0.2758], ["Ge", 0.2472, 0.25, 0.2758], ["Si", 0.0027, 0.5, 0.2758], ["Ge", 0.2472, 0.75, 0.2758], ["Si", 0.5027, 0.0, 0.2758], ["Ge", 0.7472, 0.25, 0.2758], ["Si", 0.5027, 0.5, 0.2758], ["Ge", 0.7472, 0.75, 0.2758], ["Si", 0.1223, 0.375, 0.2298], ["Ge", 0.3778, 0.125, 0.2298], ["Si", 0.1223, 0.875, 0.2298], ["Ge", 0.3778, 0.625, 0.2298], ["Si", 0.6223, 0.375, 0.2298], ["Ge", 0.8778, 0.125, 0.2298], ["Si", 0.6223, 0.875, 0.2298], ["Ge", 0.8778, 0.625, 0.2298], ["Si", 0.0027, 0.25, 0.1839], ["Ge", 0.2472, 0.0, 0.1839], ["Si", 0.0027, 0.75, 0.1839], ["Ge", 0.2472, 0.5, 0.1839], ["Si", 0.5027, 0.25, 0.1839], ["Ge", 0.7472, 0.0, 0.1839], ["Si", 0.5027, 0.75, 0.1839], ["Ge", 0.7472, 0.5, 0.1839], ["Si", 0.1223, 0.125, 0.1379], ["Ge", 0.3778, 0.375, 0.1379], ["Si", 0.1223, 0.625, 0.1379], ["Ge", 0.3778, 0.875, 0.1379], ["Si", 0.6223, 0.125, 0.1379], ["Ge", 0.8778, 0.375, 0.1379], ["Si", 0.6223, 0.625, 0.1379], ["Ge", 0.8778, 0.875, 0.1379], ["Si", 0.0015, 0.004, 0.0919], ["Ge", 0.2455, 0.2497, 0.0913], ["Si", 0.002, 0.5018, 0.091], ["Ge", 0.2441, 0.7514, 0.0912], ["Si", 0.4999, 0.0048, 0.0913], ["Ge", 0.7441, 0.2498, 0.0902], ["Si", 0.5026, 0.5032, 0.0922], ["Ge", 0.7498, 0.7444, 0.092], ["Si", 0.1168, 0.3725, 0.0448], ["Ge", 0.374, 0.1282, 0.0426], ["Si", 0.1163, 0.8759, 0.0452], ["Ge", 0.3809, 0.6307, 0.0468], ["Si", 0.6184, 0.3808, 0.0444], ["Ge", 0.8832, 0.132, 0.0445], ["Si", 0.6256, 0.8771, 0.0498], ["Ge", 0.8809, 0.6237, 0.0425], ["Si", 0.0007, 0.2559, 0.9949], ["Ge", 0.2143, 0.0251, 0.9988], ["Si", 0.9832, 0.7705, 0.9984], ["Ge", 0.2675, 0.4833, 0.0037], ["Si", 0.4782, 0.2771, 0.0001], ["Ge", 0.7764, 0.974, 0.0049], ["Si", 0.5027, 0.7625, 0.0047], ["Ge", 0.7666, 0.4799, 0.9957], ["O", 0.8136, 0.4975, 0.6664], ["O", 0.4872, 0.5742, 0.5044], ["O", 0.6494, 0.1565, 0.5726], ["O", 0.2572, 0.4782, 0.5687], ["Zr", 0.433, 0.4695, 0.5613], ["O", 0.8044, 0.2851, 0.4996], ["Zr", 0.2764, 0.7808, 0.7269], ["O", 0.8983, 0.111, 0.5782], ["O", 0.6804, 0.0463, 0.736], ["O", 0.5443, 0.6079, 0.7684], ["Zr", 0.6581, 0.3955, 0.6573], ["O", 0.0838, 0.6641, 0.8396], ["O", 0.174, 0.2208, 0.51], ["O", 0.5482, 0.3689, 0.5146], ["O", 0.5888, 0.6763, 0.9752], ["O", 0.2423, 0.7786, 0.8936], ["O", 0.5961, 0.566, 0.6763], ["O", 0.8701, 0.3534, 0.9811], ["O", 0.1797, 0.0593, 0.845], ["Zr", 0.7746, 0.1264, 0.6261], ["O", 0.3055, 0.7072, 0.7939], ["O", 0.7109, 0.0406, 0.8566], ["O", 0.1372, 0.027, 0.5958], ["O", 0.9434, 0.091, 0.8039], ["O", 0.6935, 0.5885, 0.8519], ["Zr", 0.9367, 0.2888, 0.8021], ["O", 0.4846, 0.0493, 0.8924], ["O", 0.0928, 0.1276, 0.9834], ["Zr", 0.8698, 0.9384, 0.8467], ["O", 0.1847, 0.0754, 0.6873], ["Zr", 0.0766, 0.8656, 0.5623], ["O", 0.2951, 0.4649, 0.7535], ["Zr", 0.3386, 0.7524, 0.6285], ["O", 0.6999, 0.2271, 0.6801], ["O", 0.9682, 0.0184, 0.8939], ["Zr", 0.612, 0.6466, 0.9096], ["O", 0.4049, 0.8677, 0.6786], ["O", 0.836, 0.4183, 0.8377], ["O", 0.8733, 0.7689, 0.8734], ["O", 0.238, 0.0101, 0.9392], ["O", 0.044, 0.8845, 0.811], ["Zr", 0.759, 0.6743, 0.6672], ["O", 0.8591, 0.8899, 0.4736], ["O", 0.4428, 0.859, 0.5866], ["O", 0.6293, 0.9951, 0.6368], ["O", 0.0358, 0.2081, 0.7458], ["O", 0.9888, 0.727, 0.5316], ["Zr", 0.5601, 0.9415, 0.7025], ["O", 0.4623, 0.3025, 0.8615], ["Zr", 0.8261, 0.6579, 0.5551], ["Zr", 0.4899, 0.7548, 0.5306], ["Zr", 0.1938, 0.5548, 0.7993], ["O", 0.3952, 0.1265, 0.6053], ["O", 0.3505, 0.3938, 0.4804], ["Zr", 0.6398, 0.1307, 0.912], ["O", 0.2893, 0.3102, 0.6828], ["O", 0.895, 0.06, 0.672], ["Zr", 0.3497, 0.398, 0.9025], ["O", 0.5269, 0.8739, 0.7672], ["Zr", 0.3784, 0.8988, 0.9141], ["O", 0.2502, 0.5058, 0.8625], ["O", 0.7208, 0.2887, 0.8929], ["Zr", 0.3504, 0.1558, 0.8369], ["O", 0.374, 0.3701, 0.9784], ["Zr", 0.6037, 0.2188, 0.7465], ["Zr", 0.6296, 0.4064, 0.85], ["O", 0.6744, 0.8227, 0.8323], ["O", 0.9818, 0.5246, 0.8972], ["O", 0.5528, 0.3901, 0.6023], ["Hf", 0.1662, 0.3362, 0.7303], ["O", 0.5998, 0.3593, 0.7907], ["Zr", 0.5525, 0.9553, 0.8296], ["O", 0.02, 0.9538, 0.7294], ["Zr", 0.4607, 0.5215, 0.722], ["Zr", 0.8913, 0.3687, 0.9078], ["Zr", 0.7026, 0.3288, 0.5497], ["Zr", 0.2121, 0.8351, 0.8287], ["Zr", 0.8575, 0.0664, 0.741], ["O", 0.2458, 0.9252, 0.7655], ["O", 0.7537, 0.5024, 0.5528], ["O", 0.719, 0.0304, 0.9547], ["O", 0.0428, 0.9963, 0.5107], ["O", 0.7984, 0.3165, 0.6121], ["O", 0.1225, 0.6855, 0.7477], ["O", 0.5072, 0.5055, 0.8973], ["O", 0.5089, 0.1202, 0.8007], ["O", 0.1549, 0.6119, 0.4767], ["O", 0.8763, 0.861, 0.9829], ["O", 0.8271, 0.8997, 0.7744], ["Hf", 0.1343, 0.6284, 0.9066], ["O", 0.2559, 0.2011, 0.7814], ["O", 0.004, 0.478, 0.5093], ["O", 0.5137, 0.7903, 0.8953], ["O", 0.5203, 0.9527, 0.5137], ["O", 0.031, 0.283, 0.9409], ["O", 0.471, 0.1085, 0.7081], ["O", 0.9752, 0.8615, 0.6121], ["O", 0.1838, 0.8189, 0.6683], ["O", 0.5309, 0.3584, 0.7072], ["O", 0.0687, 0.4215, 0.7853], ["O", 0.0569, 0.4101, 0.6871], ["Zr", 0.882, 0.6122, 0.8453], ["O", 0.9082, 0.7484, 0.6916], ["Zr", 0.1163, 0.5757, 0.5507], ["O", 0.982, 0.5631, 0.5957], ["Zr", 0.3351, 0.1494, 0.6678], ["O", 0.7916, 0.2336, 0.7647], ["O", 0.0572, 0.3014, 0.5966], ["O", 0.3672, 0.936, 0.8423], ["O", 0.2009, 0.7356, 0.5798], ["O", 0.691, 0.7377, 0.5118], ["Zr", 0.5233, 0.0299, 0.5823], ["Hf", 0.1007, 0.1307, 0.9052], ["Hf", 0.0627, 0.1592, 0.559], ["O", 0.4133, 0.8525, 0.9777], ["O", 0.0564, 0.7108, 0.9578], ["O", 0.9918, 0.2569, 0.8645], ["O", 0.7437, 0.7257, 0.606], ["O", 0.257, 0.243, 0.8909], ["O", 0.4459, 0.6392, 0.5847], ["O", 0.7511, 0.5168, 0.9377], ["Zr", 0.9611, 0.4144, 0.6334], ["O", 0.3534, 0.6417, 0.6855], ["O", 0.3391, 0.7793, 0.4984], ["Zr", 0.1224, 0.0607, 0.7773], ["O", 0.8452, 0.66, 0.7808], ["Zr", 0.965, 0.7804, 0.7518], ["O", 0.5413, 0.2249, 0.957], ["Zr", 0.6635, 0.7403, 0.7755], ["Zr", 0.0577, 0.9606, 0.6608], ["O", 0.2365, 0.5219, 0.9468], ["O", 0.6686, 0.789, 0.7077], ["O", 0.639, 0.1172, 0.4721]]}, "definitions": "The barrier for holes is the channel's valence edge less the insulator's, and that for electrons is the insulator's conduction edge less the channel's. By our own rule, the glass's valence edge passes over one filled level for every 20 anions, which in oxides usually puts it 0.2 to 0.7 eV under the highest, and with nitrogen can put it further. Its conduction edge passes over up to as many empty levels that are spread over fewer than ten atoms.", "run_times": ["r²SCAN and HSE06 on the channel's crystal in our DFT code (8 atoms): 40 s on 16 vCPUs (AMD EPYC).", "melt, quench and vibrations of the glass with PET-MAD, 6 runs (99 atoms): 2,124 to 2,845 s each on 4 vCPUs (AMD EPYC).", "r²SCAN relaxation of the glass in our DFT code, 6 runs (99 atoms): 138 to 307 s each on 16 vCPUs (AMD EPYC).", "levels of the glass in our DFT code, once with HSE06 and twice with dielectric-dependent PBE0, 6 runs (99 atoms): 221 to 571 s each on 16 vCPUs (AMD EPYC, Intel Xeon).", "melt and quench of the insulator on the channel with PET-MAD, 10 runs (221 atoms): 584 to 1,356 s each on 16 vCPUs (AMD EPYC, Intel Xeon).", "r²SCAN relaxation of the stack in our DFT code, 10 runs (221 atoms): 217 to 751 s each on 16 vCPUs (AMD EPYC, Intel Xeon)."]}